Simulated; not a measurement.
{"formula": "La3Pt4P4", "space_group": "Immm", "property": "plasma frequency and Fermi velocity", "method": {"name": "r²SCAN", "program": "The DFT code and BoltzTraP2 26.3.1", "known_error": "In our tests on 28 metals, its plasma frequencies missed the measured ones by 13% in the median and were mostly too high, most of all in the magnets Fe and FeSn, at 1.7 and 2.6 times the measured."}, "notes": ["BoltzTraP2 interpolated the bands from 1149 irreducible k-points. The sums over the Fermi surface are at 300 K, without spin–orbit coupling. The plasma frequency is Drude's, unscreened. All electrons are taken to have one mean free path λ, which isn't calculated. Correlations that make electrons heavier are left out."], "values": {"plasma_frequency_eV": 2.69, "rms_fermi_velocity_1e5_m_per_s": 4.07, "resistivity_times_mean_free_path_1e-16_ohm_m2": 29.0, "lowest_plasma_frequency_eV": 1.66, "highest_plasma_frequency_eV": 3.13, "resistivity_times_mean_free_path_along_best_axis_1e-16_ohm_m2": 22.1, "resistivity_times_mean_free_path_along_worst_axis_1e-16_ohm_m2": 75.5}, "structure": {"cell": {"a": 4.174, "b": 4.27, "c": 24.266}, "sites": [["La", "2a", 0, 0, 0], ["La", "4j", 0.5, 0, 0.1484], ["Pt", "4i", 0, 0, 0.2543], ["Pt", "4j", 0.5, 0, 0.4048], ["P", "4i", 0, 0, 0.4517], ["P", "4j", 0.5, 0, 0.3068]], "relaxed_in": "r²SCAN", "starting_structure": "a calculated one from the Open Quantum Materials Database"}, "ground_state": {"method": "r²SCAN", "program": "dft", "energy_above_hull_meV_per_atom": 95, "magnetic_order": "none"}, "notes_on_the_results": {"notes": ["The plasma frequency is 3.13 eV along b, 3.03 along a and 1.66 along c, with a root mean square of 2.69. On their own k-mesh, these sums have 0.33 states per eV and atom at the Fermi level.", "The resistivity times λ is 22.1 × 10⁻¹⁶ Ω m² along b, 22.2 along a and 75.5 along c, with a harmonic mean of 29.0."]}, "run_times": {"this_property": ["r²SCAN single point with band energies, 7 runs (11 atoms, 200 k-points): from 10 s (bands at 82 k-points) to 34 s (bands at 1,149 k-points) on 16 vCPUs (AMD EPYC), summing to 2.2 min.", "BoltzTraP2, band interpolation and Boltzmann transport, 4 runs (11 atoms, 6 bands): from 4 s (82 irreducible k-points) to 10 s (1,149 irreducible k-points) on 4 vCPUs (AMD EPYC), summing to 24 s.", "Together these used 37 vCPU-minutes."]}}